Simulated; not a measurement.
{"material": "amorphous Ge₂Nb₂O₉ on monolayer WSe₂", "family": "amorphous insulators on monolayer channels", "design": {"channel": "WSe2", "host": "Ge", "guest": "Nb", "share": 0.5, "nitrogen": 0}, "what": "one cell of amorphous Ge₂Nb₂O₉", "formula": "Nb16Ge16O72", "method": "Quenched from the melt with the learned potential PET-MAD, which also gave the vibrations, and relaxed with its cell in r²SCAN (our DFT code). The gap with vibrations is from one snapshot, so its difference from the gap at rest is noisy. A gap is at Γ. It passes over one filled level for every 20 anions, and up to as many empty ones that are spread over fewer than ten atoms. The number of empty levels that are passed over is 1 in r²SCAN, 1 in HSE06, and in dielectric-dependent PBE0 1 at rest and 4 in the snapshot. So those four gaps may not all end on the same level. With 1 empty level passed over in each, and the same filled ones, the gaps would be 3.65, 4.71, 6.09 and 5.52 eV. Our DFT code is version 0.2.0, and VASP is version 6.6.1, in our patched build r10. PET-MAD gives forces in two ways, as the gradient of its energy and by a quicker direct prediction, which needn't agree with it. This cell was quenched with the gradient, and the glasses in the method's own check against measurements with the direct forces. The optical permittivity is from r²SCAN in VASP.", "check_against_measurements": {"summary": "This method failed its check, against 20 barriers for holes by photoemission on MoS₂ and WS₂ of one or more layers. A change of insulator was 1.31 eV off (root mean square), where 0.5 was allowed and predicting no change gives 1.28. The values were 1.0 eV off, and the worst, one each of TiO₂ and ZnO, 2.5 eV. Three changes of channel on silica were 0.95 eV off, against 0.57. Six conduction edges by internal photoemission were from 0.4 eV too low to 1.4 eV too high. These figures are from before hydrogen was tethered to the anions in the melt. The channel's gap, which the barrier for electrons subtracts, is unchecked, as are the density, the permittivity and the bonds.", "properties": {}}, "caveats": ["By our own rule, a cell is partly crystallised if its cations' strongest Bragg peak is over half a perfect crystal's. Glassy ones have 0.15 to 0.4 of it, and some lie between.", "The hybrid's gaps of these glasses can miss those of real films by about 2 eV either way. Silica's is 9.9 eV against a measured 8.9 (Afanas'ev and Stesmans, 2000)."], "quench_ps": 14.1, "partly_crystallised": false, "density_g_cm3": 3.591, "optical_permittivity_zz": 3.174, "gap_ev": {"r2scan": 3.648, "hse06": 4.712, "dielectric_dependent_pbe0": 6.088, "dielectric_dependent_pbe0_with_vibrations": 6.087}, "cations": {"Ge": {"anions_around": 4.0, "median_bond_angstrom": 1.746}, "Nb": {"anions_around": 5.188, "median_bond_angstrom": 1.92}}, "largest_force_left_ev_angstrom": 0.031, "structure_from_learned_potential": {"lattice_angstrom": [[12.061, 0.0, 0.0], [0.0, 12.061, 0.0], [0.0, 0.0, 12.061]], "sites_fractional": [["O", 0.3778, 0.4229, 0.6702], ["Ge", 0.3428, 0.924, 0.5156], ["Nb", 0.3955, 0.2944, 0.2899], ["O", 0.0966, 0.7252, 0.5005], ["Ge", 0.7758, 0.5616, 0.5169], ["O", 0.7491, 0.0095, 0.9795], ["O", 0.6896, 0.7201, 0.1295], ["Ge", 0.8265, 0.326, 0.9832], ["O", 0.2927, 0.4198, 0.2547], ["O", 0.4552, 0.9883, 0.1983], ["Nb", 0.3683, 0.5383, 0.3214], ["O", 0.6153, 0.7995, 0.316], ["O", 0.1962, 0.3051, 0.0147], ["O", 0.4242, 0.8945, 0.3997], ["O", 0.4331, 0.8976, 0.803], ["Nb", 0.1216, 0.9444, 0.956], ["O", 0.6914, 0.0274, 0.6694], ["O", 0.4475, 0.4373, 0.3949], ["Nb", 0.9142, 0.2182, 0.2797], ["O", 0.7983, 0.4406, 0.9009], ["O", 0.1819, 0.6606, 0.9443], ["Ge", 0.1136, 0.5886, 0.1946], ["O", 0.1812, 0.411, 0.7962], ["O", 0.8737, 0.1475, 0.1319], ["O", 0.5754, 0.1704, 0.0897], ["O", 0.1766, 0.3912, 0.5553], ["O", 0.0515, 0.265, 0.2051], ["O", 0.6886, 0.2266, 0.5087], ["O", 0.3064, 0.802, 0.5857], ["O", 0.6139, 0.8259, 0.7124], ["Nb", 0.7313, 0.737, 0.7547], ["Nb", 0.4185, 0.8875, 0.9511], ["Nb", 0.7425, 0.092, 0.8192], ["O", 0.413, 0.7258, 0.984], ["O", 0.9191, 0.5691, 0.5024], ["O", 0.763, 0.2028, 0.9379], ["O", 0.0728, 0.4849, 0.1048], ["Nb", 0.986, 0.8435, 0.2144], ["O", 0.2612, 0.8788, 0.9791], ["Ge", 0.6611, 0.4813, 0.8711], ["O", 0.5019, 0.3686, 0.1869], ["O", 0.6813, 0.5105, 0.1945], ["O", 0.3002, 0.6249, 0.4314], ["O", 0.4406, 0.9964, 0.5985], ["O", 0.9482, 0.1091, 0.3888], ["Nb", 0.5521, 0.973, 0.7064], ["Ge", 0.268, 0.3655, 0.9057], ["O", 0.8761, 0.3421, 0.3393], ["O", 0.5672, 0.8738, 0.0109], ["Nb", 0.6685, 0.3112, 0.6413], ["Ge", 0.6199, 0.4045, 0.1175], ["O", 0.852, 0.8637, 0.1463], ["Nb", 0.7254, 0.1126, 0.1062], ["Nb", 0.5486, 0.934, 0.3114], ["O", 0.2201, 0.9893, 0.4798], ["Ge", 0.9545, 0.9193, 0.7256], ["O", 0.7393, 0.1724, 0.2776], ["O", 0.0562, 0.8856, 0.8201], ["Nb", 0.0629, 0.0247, 0.4643], ["O", 0.5845, 0.0578, 0.8365], ["O", 0.2588, 0.6164, 0.1748], ["O", 0.298, 0.249, 0.4055], ["O", 0.8796, 0.0277, 0.789], ["O", 0.0505, 0.9297, 0.3351], ["Nb", 0.2999, 0.6236, 0.0134], ["Ge", 0.2296, 0.6874, 0.5426], ["O", 0.5151, 0.2095, 0.3496], ["O", 0.7363, 0.4323, 0.5656], ["Ge", 0.647, 0.1669, 0.3876], ["O", 0.3695, 0.2745, 0.8522], ["O", 0.2962, 0.2042, 0.6406], ["Nb", 0.6415, 0.6453, 0.2595], ["Ge", 0.2359, 0.4587, 0.6699], ["O", 0.2206, 0.6009, 0.6578], ["Ge", 0.075, 0.3401, 0.0853], ["Ge", 0.3978, 0.2831, 0.7093], ["Ge", 0.0021, 0.6506, 0.4166], ["O", 0.7668, 0.8011, 0.9087], ["O", 0.6133, 0.4109, 0.7562], ["O", 0.0558, 0.7152, 0.1559], ["O", 0.6681, 0.6214, 0.8407], ["Ge", 0.4476, 0.1043, 0.1088], ["O", 0.0826, 0.5609, 0.3328], ["O", 0.6748, 0.9817, 0.1777], ["Nb", 0.7182, 0.8534, 0.0445], ["O", 0.3375, 0.4805, 0.9617], ["O", 0.5256, 0.2364, 0.6619], ["O", 0.9677, 0.3175, 0.9894], ["O", 0.7611, 0.2291, 0.7304], ["Ge", 0.2201, 0.2542, 0.5268], ["O", 0.1408, 0.0825, 0.9328], ["O", 0.9998, 0.9616, 0.5921], ["O", 0.6265, 0.023, 0.4102], ["O", 0.4047, 0.0423, 0.9882], ["O", 0.3557, 0.1938, 0.1757], ["O", 0.7062, 0.6071, 0.3985], ["O", 0.0558, 0.9314, 0.099], ["O", 0.5795, 0.4546, 0.9871], ["O", 0.7412, 0.3202, 0.1051], ["O", 0.1051, 0.1708, 0.511], ["O", 0.866, 0.8073, 0.7072], ["O", 0.9288, 0.7428, 0.3347], ["O", 0.4872, 0.6212, 0.2519], ["O", 0.7386, 0.6484, 0.6275]]}, "structure_after_r2scan": {"lattice_angstrom": [[12.132, -0.173, -0.037], [-0.173, 12.388, 0.225], [-0.037, 0.225, 11.701]], "sites_fractional": [["O", 0.3781, 0.4243, 0.672], ["Ge", 0.3402, 0.9178, 0.511], ["Nb", 0.3995, 0.2897, 0.2869], ["O", 0.1039, 0.723, 0.4902], ["Ge", 0.7768, 0.5619, 0.5207], ["O", 0.7518, 0.0123, 0.9815], ["O", 0.6963, 0.7221, 0.1278], ["Ge", 0.8282, 0.3257, 0.9779], ["O", 0.307, 0.4154, 0.2371], ["O", 0.456, 0.9946, 0.198], ["Nb", 0.3694, 0.5279, 0.3204], ["O", 0.6, 0.7918, 0.3078], ["O", 0.193, 0.3162, 0.0283], ["O", 0.4212, 0.8901, 0.3945], ["O", 0.4382, 0.8955, 0.8009], ["Nb", 0.1283, 0.9502, 0.9534], ["O", 0.6898, 0.033, 0.6622], ["O", 0.4432, 0.4281, 0.4013], ["Nb", 0.9058, 0.2249, 0.2897], ["O", 0.7985, 0.4379, 0.8912], ["O", 0.188, 0.6608, 0.9403], ["Ge", 0.1078, 0.5979, 0.1878], ["O", 0.1823, 0.4075, 0.7996], ["O", 0.8748, 0.1489, 0.1384], ["O", 0.5825, 0.1687, 0.0863], ["O", 0.1788, 0.3844, 0.5525], ["O", 0.0376, 0.2873, 0.2148], ["O", 0.6773, 0.227, 0.5098], ["O", 0.309, 0.7933, 0.5821], ["O", 0.6116, 0.8233, 0.6953], ["Nb", 0.725, 0.737, 0.7524], ["Nb", 0.4189, 0.8907, 0.9535], ["Nb", 0.7414, 0.0917, 0.819], ["O", 0.4126, 0.7323, 0.9895], ["O", 0.9191, 0.5748, 0.5097], ["O", 0.765, 0.2013, 0.9429], ["O", 0.0659, 0.497, 0.0964], ["Nb", 0.987, 0.8479, 0.2121], ["O", 0.2632, 0.8807, 0.9785], ["Ge", 0.6627, 0.4809, 0.867], ["O", 0.5238, 0.356, 0.2014], ["O", 0.6855, 0.516, 0.1934], ["O", 0.3015, 0.6149, 0.4285], ["O", 0.4384, 0.9925, 0.5921], ["O", 0.9518, 0.1142, 0.3943], ["Nb", 0.5549, 0.9661, 0.697], ["Ge", 0.2701, 0.3709, 0.9146], ["O", 0.8616, 0.3358, 0.3583], ["O", 0.5635, 0.878, 0.025], ["Nb", 0.6659, 0.3131, 0.6406], ["Ge", 0.6339, 0.404, 0.1231], ["O", 0.8548, 0.869, 0.1398], ["Nb", 0.7291, 0.1123, 0.1111], ["Nb", 0.5497, 0.9294, 0.3076], ["O", 0.2183, 0.9813, 0.4785], ["Ge", 0.9461, 0.9188, 0.7281], ["O", 0.7328, 0.1695, 0.2822], ["O", 0.0474, 0.8885, 0.8267], ["Nb", 0.0645, 0.0251, 0.4646], ["O", 0.5906, 0.0447, 0.8358], ["O", 0.2546, 0.6143, 0.1768], ["O", 0.2933, 0.2486, 0.4008], ["O", 0.8738, 0.0258, 0.7844], ["O", 0.0422, 0.9343, 0.3349], ["Nb", 0.3036, 0.6245, 0.0141], ["Ge", 0.2333, 0.681, 0.5364], ["O", 0.5038, 0.1927, 0.3572], ["O", 0.7413, 0.4302, 0.5616], ["Ge", 0.6369, 0.1572, 0.3928], ["O", 0.3704, 0.2823, 0.8673], ["O", 0.3, 0.2083, 0.6493], ["Nb", 0.6404, 0.6446, 0.2568], ["Ge", 0.2366, 0.4542, 0.6677], ["O", 0.2181, 0.5922, 0.6544], ["Ge", 0.0693, 0.3552, 0.087], ["Ge", 0.3988, 0.2889, 0.7195], ["Ge", 0.0017, 0.6512, 0.4144], ["O", 0.7492, 0.8119, 0.9018], ["O", 0.612, 0.4172, 0.749], ["O", 0.0608, 0.7264, 0.1514], ["O", 0.6699, 0.6208, 0.8495], ["Ge", 0.4513, 0.1078, 0.1022], ["O", 0.0713, 0.5613, 0.3283], ["O", 0.6775, 0.9786, 0.1842], ["Nb", 0.7152, 0.8592, 0.0454], ["O", 0.3409, 0.4866, 0.9623], ["O", 0.5237, 0.2421, 0.6732], ["O", 0.9692, 0.3234, 0.9836], ["O", 0.757, 0.2312, 0.7329], ["Ge", 0.2233, 0.2521, 0.5302], ["O", 0.1541, 0.0836, 0.9194], ["O", 0.9963, 0.9578, 0.5916], ["O", 0.6232, 0.0146, 0.4155], ["O", 0.4092, 0.0439, 0.9808], ["O", 0.363, 0.197, 0.1651], ["O", 0.706, 0.611, 0.4002], ["O", 0.0626, 0.9405, 0.0993], ["O", 0.5846, 0.4423, 0.9871], ["O", 0.7548, 0.3269, 0.1104], ["O", 0.1137, 0.1614, 0.5207], ["O", 0.8607, 0.8065, 0.7065], ["O", 0.928, 0.7426, 0.3313], ["O", 0.4875, 0.6076, 0.2447], ["O", 0.7355, 0.6432, 0.631]]}, "run_times": ["r²SCAN and HSE06 on the channel in our DFT code, 2 runs (3 to 12 atoms): 24 to 45 s each on 16 vCPUs (AMD EPYC, Intel Xeon).", "melt and quench of the film with PET-MAD, 16 runs (142 atoms): 1,594 to 2,829 s each on 4 vCPUs (AMD EPYC).", "relaxation of the sheet on the film with PET-MAD and D3, 16 runs (178 atoms): 374 to 733 s each on 4 vCPUs (AMD EPYC).", "r²SCAN+rVV10 relaxation of the stack in our DFT code, 16 runs (178 atoms): 95 to 278 s each on 16 vCPUs (AMD EPYC, Intel Xeon).", "melt, quench and vibrations of the glass with PET-MAD, on its energy's gradient, 6 runs (104 atoms): 2,953 to 4,704 s each on 4 vCPUs (AMD EPYC).", "r²SCAN relaxation of the glass in our DFT code, 6 runs (104 atoms): 159 to 666 s each on 16 vCPUs (AMD EPYC).", "levels of the glass in our DFT code, once with HSE06 and twice with dielectric-dependent PBE0, 6 runs (104 atoms): 278 to 628 s each on 16 vCPUs (AMD EPYC, Intel Xeon)."]}